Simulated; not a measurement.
{"formula": "LaMn5Si3", "space_group": "Cmcm", "property": "orbital make-up of the electronic states", "method": {"name": "r²SCAN, with Löwdin's projections of the states", "program": "our DFT code", "known_error": "In our tests on 61 crystals, our DFT code and VASP agreed within 0.05 eV on a centre and 1 point on a share nine times in ten, but another choice of orbitals often changes a share by 10 to 60% of itself, and typically moves a centre by 0.1 eV, or by 0.3 for an early metal's d and 0.7 for a metal's p."}, "notes": ["Our DFT code projects the states on free atoms' orbitals, made orthogonal by Löwdin's method, and our own script averages over energy, so counts and shares are approximate.", "A shell's centre is the mean energy of the middle 80% of its filled states, over all its element's atoms, and its marks are the means around their 10% and 90% points. Its count includes its share of the bonds, so a formally empty shell has one too.", "Energies are from the Fermi level, and states are counted down to −12 eV, or −17 for La 5d and Si 3p. A shell may have gaps between its marks, so its centre is a mean and needn't be a level. Weight in a distant band can pull a mark far out, and the centre too.", "Densities of states are of both spins, and are converged to about 5%, except beside narrow peaks and in dips. Those at the Fermi level are averaged over about 0.1 eV, so beside a steep edge they take in its tail.", "The rest of the states lies in shells that aren't named, such as most elements' outer s, or in no orbital, as between the atoms. Most metals' empty p shells aren't projected on, so their neighbours' counts and shares take in part of that weight.", "The d shell of La is wide enough to take in part of the neighbours' states, so its weight in the filled states and at the Fermi level can be too high.", "The f shell of La is empty in the free atom, so its count is mixed in from other states, and its weight in the filled states and at the Fermi level depends much on the projection.", "The remaining notes are on the crystal's structure and ground state.", "r²SCAN can give a metal moments that are too large, or that the real one lacks, and can choose the wrong order.", "r²SCAN's large moments on Mn made several metals' volumes over 5% too large in our tests."], "caution": "The crystal's structure or ground state is in some doubt; see the notes after the results.", "structure": {"cell": {"a": 3.933, "b": 12.745, "c": 11.958}, "sites": [["La", "4c", 0, 0.1658, 0.25], ["Mn", "4a", 0, 0, 0], ["Mn", "8f", 0, 0.194, 0.5547], ["Mn", "8f", 0, 0.4432, 0.1459], ["Si", "4c", 0, 0.8712, 0.25], ["Si", "8f", 0, 0.3827, 0.5514]], "relaxed_in": "r²SCAN", "starting_structure": "a calculated one from the Alexandria database"}, "values": {"filled_shells": {"La 5d": {"electrons_per_atom": 2.2, "centre_eV": -2.76, "lower_mark_eV": -7.2, "upper_mark_eV": -0.7}, "La 4f": {"electrons_per_atom": 0.2, "centre_eV": -1.64, "lower_mark_eV": -4.6, "upper_mark_eV": -0.3}, "Mn 3d": {"electrons_per_atom": 5.7, "centre_eV": -2.93, "lower_mark_eV": -4.5, "upper_mark_eV": -0.9}, "Si 3p": {"electrons_per_atom": 3.4, "centre_eV": -3.21, "lower_mark_eV": -5.4, "upper_mark_eV": -1.0}}, "states_at_the_fermi_level_per_eV_per_atom": 0.55, "mean_states_per_eV_per_atom_in_ranges_from_the_fermi_level": {"−1.5 to 0 eV": 0.61, "−0.3 to 0 eV": 0.54, "0 to 0.3 eV": 0.66, "0 to 1.5 eV": 0.85}, "shares_at_the_fermi_level_percent": {"Mn 3d": 70, "La 5d": 10, "Si 3p": 8, "La 4f": 2, "the rest": 10}, "states_at_the_fermi_level_per_eV_per_atom_of_its_element": {"La 5d": 0.51, "La 4f": 0.078, "Mn 3d": 0.7, "Si 3p": 0.14}}, "ground_state": {"method": "r²SCAN", "program": "our DFT code", "energy_above_hull_meV_per_atom": 65, "magnetic_order": "antiferromagnetic"}, "notes_on_the_results": {"notes": ["Within 1.5 eV of the Fermi level the density of states, per eV and atom and averaged over about 0.1 eV, is highest (1.14) at the upper end of that range. Within 1.5 eV of the Fermi level it is lowest (0.34) at −0.70 eV.", "The remaining notes are on the crystal's structure and ground state.", "Against the structure on which the magnetic orders were first compared, the lowest one's relaxation strains the crystal by up to 2.2% and shifts atoms by up to 0.13 Å."]}, "run_times": {"this_property": ["Our DFT code, r²SCAN single point with density of states (36 atoms, 81 k-points, 612-point k-mesh for the density of states, spin-polarised): 7.8 min on 16 vCPUs (Intel Xeon)."]}}